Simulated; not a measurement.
{"formula": "Ba3Sr2CaO6", "space_group": "C2/m", "property": "band gap under pressure", "method": {"name": "r²SCAN, from cells of slightly less and more volume with the shape and atoms relaxed, at 0 K", "program": "dft", "known_error": "In our tests of r²SCAN on nine mostly stiff crystals without moments, the gap's dE/d ln V was on average 1.0 eV from the measured one and its dE/dP 7 meV per GPa, though a soft crystal's error per GPa can be many times that."}, "notes": ["The remaining notes are on the crystal's structure and ground state.", "The gap in r²SCAN is typically 20 to 30% too narrow, by our tests."], "structure": {"cell": {"a": 6.465, "b": 11.194, "c": 6.517, "beta": 109.3}, "sites": [["Ba", "2a", 0, 0, 0], ["Ba", "4g", 0, 0.3344, 0], ["Sr", "4h", 0, 0.167, 0.5], ["Ca", "2d", 0, 0.5, 0.5], ["O", "4i", 0.2537, 0, 0.7302], ["O", "8j", 0.2376, 0.3387, 0.7288]], "relaxed_in": "r²SCAN", "starting_structure": "a calculated one from the Alexandria database"}, "values": {"gap_slope_with_pressure_meV_per_GPa": -22.6, "gap_slope_with_log_volume_eV": 1.91, "least_direct_gap_slope_with_log_volume_eV": 1.92, "hydrostatic_bulk_modulus_GPa": 84.8}, "ground_state": {"method": "r²SCAN", "program": "dft", "energy_above_hull_meV_per_atom": 54, "band_gap_eV": 2.97, "magnetic_order": "none"}, "notes_on_the_results": {"notes": ["With 2% less and more volume (steps of 0.02 in ln V), and the shape and atoms relaxed, the pressure changes by +1.77 and −1.62 GPa, which is a bulk modulus of 84.8 GPa. Each 1% of volume changes a by 0.35%, b by 0.35% and c by 0.31%, and the angles too.", "The r²SCAN gap changes by −40 meV when squeezed and by +36 meV when stretched, so dE/d ln V is 1.91 eV and dE/dP is −22.6 meV per GPa.", "The gap stays direct, so the least direct gap has nearly the same slope."]}, "run_times": {"this_property": ["r²SCAN relaxation in a fixed cell, 7 runs (12 atoms, 192 k-points): from 8 s (2 steps) to 27 s (3 steps) on 16 vCPUs (AMD EPYC), summing to 99 s.", "r²SCAN single point with band energies, 3 runs (12 atoms, 36 k-points): from 15 s to 17 s (both of those: bands at 56 k-points) on 4 vCPUs (AMD EPYC), summing to 48 s.", "Together these used 30 vCPU-minutes."]}}